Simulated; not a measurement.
{"series": "Ions by the loss of CH3 from hydrocarbon radicals, in the gas", "what_changes": "the carbon skeleton", "about": "These values are gathered from the members' own records, and the series may have further members that aren't given here. A pair of members is compared in the methods that have both. The methods disagree on it if two put it in opposite orders, each by more than any stated margin, and it's otherwise too close to tell if one is within that margin. Signs are counted likewise. A percentage is null where the mean size is within the margin. Agreement between methods doesn't show that they're right.", "quantities": [{"quantity": "the threshold at 0 K of dissociative attachment, with the electron on what is lost, in eV", "methods_and_checks": ["A threshold is the least energy that an electron has to bring for the parts at rest, with no barrier or resonance calculated, and a negative one means that the step gives out energy. Single points in PySCF, in a triple-zeta basis with diffuse functions (quadruple zeta for CCSD(T)), on ωB97X-D3(BJ) structures, with a shared spin–orbit shift and, unless the value is vertical, zero-point energy. A member may never have been made. Each ion has the lowest form that any start reached. Other isomers weren't searched for, and may lie lower. Thresholds of attachment aren't checked against measurements."], "members": [{"member": "e⁻ + nPr → C2H4 + CH3⁻", "ωB97M-V": 0.96, "PBE0-D3(BJ)": 1.25, "r²SCAN-D4": 1.2, "B2GP-PLYP-D3(BJ)": 1.02, "CCSD(T)": 0.89}, {"member": "e⁻ + iPr → CH3CH + CH3⁻", "note": "The singlet of CH3CH lies too close to its triplet to be sure of its spin.", "ωB97M-V": 4.17, "PBE0-D3(BJ)": 4.24, "r²SCAN-D4": 4.06, "B2GP-PLYP-D3(BJ)": 4.18, "CCSD(T)": 4.1}, {"member": "e⁻ + tBu → CMe2 + CH3⁻", "note": "The methods disagree on the spin of CMe2: the triplet is lower in PBE0-D3(BJ) and r²SCAN-D4, by up to 0.30 eV. The relaxed CMe2 is taken as the singlet in every method.", "ωB97M-V": 3.89, "PBE0-D3(BJ)": 4.29, "r²SCAN-D4": 4.24, "B2GP-PLYP-D3(BJ)": 4.08, "CCSD(T)": 3.94}], "agreement": {"margin": 0.05, "all methods": {"on_each_member's_sign": {"agree": 3, "disagree": 0}, "on_each_pair's_order": {"agree": 2, "disagree": 1}}, "PBE0-D3(BJ) against ωB97M-V": {"on_each_member's_sign": {"agree": 3, "disagree": 0}, "on_each_pair's_order": {"agree": 2, "disagree": 0, "too_close_to_tell": 1}, "mean_difference": 0.253, "mean_absolute_difference_as_percent_of_the_mean_size": 8.4, "mean_absolute_difference_in_changes_between_members_as_percent_of_their_mean_size": 10.3}, "r²SCAN-D4 against ωB97M-V": {"on_each_member's_sign": {"agree": 3, "disagree": 0}, "on_each_pair's_order": {"agree": 2, "disagree": 1}, "mean_difference": 0.16, "mean_absolute_difference_as_percent_of_the_mean_size": 7.8, "mean_absolute_difference_in_changes_between_members_as_percent_of_their_mean_size": 14.3}, "B2GP-PLYP-D3(BJ) against ωB97M-V": {"on_each_member's_sign": {"agree": 3, "disagree": 0}, "on_each_pair's_order": {"agree": 3, "disagree": 0}, "mean_difference": 0.0867, "mean_absolute_difference_as_percent_of_the_mean_size": 2.9, "mean_absolute_difference_in_changes_between_members_as_percent_of_their_mean_size": 5.6}, "CCSD(T) against ωB97M-V": {"on_each_member's_sign": {"agree": 3, "disagree": 0}, "on_each_pair's_order": {"agree": 3, "disagree": 0}, "mean_difference": -0.03, "mean_absolute_difference_as_percent_of_the_mean_size": 2.1, "mean_absolute_difference_in_changes_between_members_as_percent_of_their_mean_size": 3.7}}}, {"quantity": "the threshold at 0 K of dissociative ionisation, in eV", "methods_and_checks": ["A threshold is the least energy that an electron has to bring for the parts at rest, with no barrier or resonance calculated, and a negative one means that the step gives out energy. Single points in PySCF, in a triple-zeta basis with diffuse functions (quadruple zeta for CCSD(T)), on ωB97X-D3(BJ) structures, with a shared spin–orbit shift and, unless the value is vertical, zero-point energy. A member may never have been made. Each ion has the lowest form that any start reached. Other isomers weren't searched for, and may lie lower. The check that follows covers only the members that are marked as within it. On 16 measured thresholds of dissociative ionisation (of halomethanes, three hydrides and three carbonyls), ωB97M-V is off by a mean of 0.25 eV (2.1%), which passes the limit of 3% that was set beforehand, as do its trends."], "members": [{"member": "e⁻ + nPr → C2H4⁺ + CH3 + 2 e⁻", "ωB97M-V": 11.25, "PBE0-D3(BJ)": 11.39, "r²SCAN-D4": 11.24, "B2GP-PLYP-D3(BJ)": 11.25, "CCSD(T)": 11.41}, {"member": "e⁻ + iPr → CH3CH⁺ (rearranged) + CH3 + 2 e⁻", "note": "CH3CH⁺ has 1 stretched or broken C–H bond (2.17 Å) and 1 new C–H contact at a bonding distance (1.09 Å). So this value isn't comparable with an intact ion's.", "ωB97M-V": 11.41, "PBE0-D3(BJ)": 11.56, "r²SCAN-D4": 11.41, "B2GP-PLYP-D3(BJ)": 11.4, "CCSD(T)": 11.55}, {"member": "e⁻ + tBu → CMe2⁺ + CH3 + 2 e⁻", "ωB97M-V": 11.49, "PBE0-D3(BJ)": 11.5, "r²SCAN-D4": 11.28, "B2GP-PLYP-D3(BJ)": 11.46, "CCSD(T)": 11.65}], "agreement": {"margin": 0.05, "all methods": {"on_each_member's_sign": {"agree": 3, "disagree": 0}, "on_each_pair's_order": {"agree": 1, "disagree": 1, "too_close_to_tell": 1}}, "PBE0-D3(BJ) against ωB97M-V": {"on_each_member's_sign": {"agree": 3, "disagree": 0}, "on_each_pair's_order": {"agree": 2, "disagree": 1}, "mean_difference": 0.1, "mean_absolute_difference_as_percent_of_the_mean_size": 0.9, "mean_absolute_difference_in_changes_between_members_as_percent_of_their_mean_size": 58.3}, "r²SCAN-D4 against ωB97M-V": {"on_each_member's_sign": {"agree": 3, "disagree": 0}, "on_each_pair's_order": {"agree": 1, "disagree": 1, "too_close_to_tell": 1}, "mean_difference": -0.0733, "mean_absolute_difference_as_percent_of_the_mean_size": 0.6, "mean_absolute_difference_in_changes_between_members_as_percent_of_their_mean_size": 87.5}, "B2GP-PLYP-D3(BJ) against ωB97M-V": {"on_each_member's_sign": {"agree": 3, "disagree": 0}, "on_each_pair's_order": {"agree": 3, "disagree": 0}, "mean_difference": -0.0133, "mean_absolute_difference_as_percent_of_the_mean_size": 0.1, "mean_absolute_difference_in_changes_between_members_as_percent_of_their_mean_size": 12.5}, "CCSD(T) against ωB97M-V": {"on_each_member's_sign": {"agree": 3, "disagree": 0}, "on_each_pair's_order": {"agree": 3, "disagree": 0}, "mean_difference": 0.153, "mean_absolute_difference_as_percent_of_the_mean_size": 1.3, "mean_absolute_difference_in_changes_between_members_as_percent_of_their_mean_size": 8.3}}}, {"quantity": "the threshold at 0 K of dissociative attachment, with the electron on what remains, in eV", "methods_and_checks": ["A threshold is the least energy that an electron has to bring for the parts at rest, with no barrier or resonance calculated, and a negative one means that the step gives out energy. Single points in PySCF, in a triple-zeta basis with diffuse functions (quadruple zeta for CCSD(T)), on ωB97X-D3(BJ) structures, with a shared spin–orbit shift and, unless the value is vertical, zero-point energy. A member may never have been made. Each ion has the lowest form that any start reached. Other isomers weren't searched for, and may lie lower. Thresholds of attachment aren't checked against measurements."], "members": [{"member": "e⁻ + iPr → CH3CH⁻ + CH3", "ωB97M-V": 3.86, "PBE0-D3(BJ)": 3.95, "r²SCAN-D4": 3.72, "B2GP-PLYP-D3(BJ)": 3.86, "CCSD(T)": 3.8}, {"member": "e⁻ + tBu → CMe2⁻ + CH3", "ωB97M-V": 3.75, "PBE0-D3(BJ)": 3.82, "r²SCAN-D4": 3.57, "B2GP-PLYP-D3(BJ)": 3.72, "CCSD(T)": 3.67}], "agreement": {"margin": 0.05, "all methods": {"on_each_member's_sign": {"agree": 2, "disagree": 0}, "on_each_pair's_order": {"agree": 1, "disagree": 0}}, "PBE0-D3(BJ) against ωB97M-V": {"on_each_member's_sign": {"agree": 2, "disagree": 0}, "on_each_pair's_order": {"agree": 1, "disagree": 0}, "mean_difference": 0.08, "mean_absolute_difference_as_percent_of_the_mean_size": 2.1, "mean_absolute_difference_in_changes_between_members_as_percent_of_their_mean_size": 18.2}, "r²SCAN-D4 against ωB97M-V": {"on_each_member's_sign": {"agree": 2, "disagree": 0}, "on_each_pair's_order": {"agree": 1, "disagree": 0}, "mean_difference": -0.16, "mean_absolute_difference_as_percent_of_the_mean_size": 4.2, "mean_absolute_difference_in_changes_between_members_as_percent_of_their_mean_size": 36.4}, "B2GP-PLYP-D3(BJ) against ωB97M-V": {"on_each_member's_sign": {"agree": 2, "disagree": 0}, "on_each_pair's_order": {"agree": 1, "disagree": 0}, "mean_difference": -0.015, "mean_absolute_difference_as_percent_of_the_mean_size": 0.4, "mean_absolute_difference_in_changes_between_members_as_percent_of_their_mean_size": 27.3}, "CCSD(T) against ωB97M-V": {"on_each_member's_sign": {"agree": 2, "disagree": 0}, "on_each_pair's_order": {"agree": 1, "disagree": 0}, "mean_difference": -0.07, "mean_absolute_difference_as_percent_of_the_mean_size": 1.8, "mean_absolute_difference_in_changes_between_members_as_percent_of_their_mean_size": 18.2}}}]}